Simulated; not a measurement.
{"title": "Selective deposition: binding and first reactions of Mo(CO)₆ [hexacarbonylmolybdenum] on bare TiC(100)", "notation": "A star marks what is bound to the surface. CO is carbonyl.", "series": [{"series": "Selective deposition: Mo(CO)₆ [hexacarbonylmolybdenum] on each surface", "what_changes": "the surface"}, {"series": "Selective deposition: each precursor on bare TiC(100)", "what_changes": "the precursor"}], "method": {"slab": "The slab was cut from the bulk crystal, with 4 atomic layers. The lowest 2 are held at the bulk's places. For this record DFT relaxed all but the 52 held atoms of the slab's 104 (Ti₅₂C₅₂), in a periodic cell of 11.02 by 11.02 Å at 90° (1.21 nm²) that is 27.5 Å high.", "dft": "Plane-wave PAW DFT, with a cutoff of 540 eV (around which the plane waves fade out), a 3×3 mesh of k-points centred on Γ, Gaussian smearing of 0.2 eV and a dipole correction. Each gas is one molecule in a box, at the same cutoff. Structures were converged on r²SCAN+rVV10's own forces, to 0.03 eV/Å unless a doubt says otherwise, by our optimiser, in which a learned potential only chooses the next point. Each energy is then a single point with a search for lower electronic states, magnetic ones included. The values in optB88-vdW, rev-vdW-DF2 and RPBE are such single points on r²SCAN+rVV10's structures, and not those methods' own minima or saddles. RPBE has no dispersion term, so can put a state that dispersion binds, as it does a large adsorbed molecule, far too high.", "search_for_poses": "Poses of the whole molecule were proposed by the learned potential PET-MAD-S 1.6.0 and another learned potential, from 240 starts and by brief heating. DFT relaxed 6 of the lowest. The bound state is the lowest that stayed whole, of those and of the reactions' own starts, and a lower one may exist.", "search_for_reactions": "The sorts of reaction were chosen by rule, from the molecule's groups and the face's sites. Each was searched with the potential PET-MAD (PET-MAD-S 1.6, learned from r²SCAN without spin), with D3(BJ) added, from many docked starts at a few sites of each kind and from the lowest poses, by climbing from half-made bonds and by driving them. DFT followed the likeliest paths of the likeliest sorts, going by their tops and by how firmly their products are held. A product is its own path's, and a lower one may lie at another site. A saddle has a negative curvature in DFT, and was followed down on both sides. No barrier was searched for between the gas, the bound state and a path's own start. A lower path, or another reaction altogether, may exist.", "warnings": "The optimiser's points go through the program's interface for dynamics, which can warn of a trajectory's energy whenever the search jumps to an unrelated structure. A real change of electronic state at a given structure shows against its single point, and is then listed as a doubt.", "states": "All of these are r²SCAN+rVV10's, unless a key names another method. An atom's number is its place in the cell, and a bonded neighbour is any atom within about 1.3 times the sum of the covalent radii, which at a saddle can be a mere contact. Energies count from the surface before the step, with any arriving gas far away. An imaginary wavenumber is from DFT's curvature along a direction that the optimiser's model gave, so its size is a lower limit. Where a molecule has no bound empty level, its LUMO is a state of its box. The dipole is the whole cell's, and is positive where its positive end is on top. Lists of vibrations hold the other atoms still, and so can give a smaller imaginary one. Positions are those of the molecule and the atoms that hold it, with the vacuum along +z."}, "known_errors": ["This method's transition states missed our check against measurements: r²SCAN+rVV10 put 18 of 19, mostly of small molecules on silicon and metals, lower against the gas than experiments do, and was off by 0.38 eV on average (76% of their mean size, or 3.7 decades in a rate at 250 °C), and rev-vdW-DF2 by 0.30 eV (59%). A second check judged r²SCAN+rVV10's mean errors by pass marks that we fixed beforehand. Its measurements are mostly of small molecules, and its desorptions mostly of weakly bound ones, near 200 K. The 55 free-energy barriers to desorption from metals were 22% off, mostly too high, which passes, but is no better than guessing one value for all (rev-vdW-DF2 was 30% off, mostly too low, and misses). Without Au and Ag r²SCAN+rVV10's error is 32%, which would miss. The 31 on bare oxides and graphite were 18% off, which passes (rev-vdW-DF2 was 29% off, and misses). The 20 prefactors of desorption were 1.5 decades off, mostly too high, which only just passes, but is no better than guessing one value for all. The 16 free-energy barriers to a first reaction on metals were 26% off, mostly too low, which misses (rev-vdW-DF2 was 26% off, mostly too low, and misses). The 14 free-energy barriers to a layer's decomposition on metals were 51% off, mostly too high, which misses, and is no better than guessing one value for all (rev-vdW-DF2 was 50% off, and misses). The worst was four times too high, in a perfect layer that left its fragments no free site, and 3 more layers gave no value. The 10 chances that a precursor reacts at a collision were 4.2 decades off, too high in 8, which misses, and is no better than guessing one value for all (rev-vdW-DF2 was 4.0 decades off, too high in 8, and misses). About half of those references are our estimates from the dose that saturates a face, whereas the calculation is for its best site. The 12 chances that H₂ or CH₄ reacts at a collision with a metal were 1.6 decades off, too high in 12, which passes (rev-vdW-DF2 was 1.0 decades off, too high in 10, and passes). The 43 full layers' densities were 27% off, which misses. On metals the outcome was right for 42 of 43 molecules that react on heating, and 18 of 27 that leave whole, which misses. Another 5 of its slowest cases hadn't ended. No rate was checked for a precursor of Mo, Ru or Hf, on a native oxide, or for any precursor on a layer.", "In r²SCAN+rVV10, 39 bound states moved by 0.02 eV on average (1% of the binding), and by 0.2 eV at most. The tops of 34 fastest reactions moved by 0.11 eV (11% of the barrier): four were lower by 0.1 to 0.5 eV, and three were higher, the worst by 0.8 and 1.2 eV. Once a slower reaction's top fell by 0.5 eV, which made it the fastest. Both searches share their potentials and their rules for sites, so they can miss the same path.", "Outside the rates, energies are electronic ones, extrapolated to no smearing, with no zero-point, thermal or entropy terms and no spin–orbit coupling. They hold for this slab and coverage, and the slab's size wasn't varied for this case.", "The face is one ideal slab, without steps, defects or impurities other than any that its description names, and it carries one such molecule in each cell.", "These are calculated steps on ideal slabs, and no forecast of whether or where a film grows, even where the methods agree. A rule that we built on such steps called 22 of 50 published cases of selective deposition rightly (44%), where always saying “no selectivity” gets 25."], "binding": {"value": {"quantity": "adsorption energy, which is negative where it binds. With its sign turned it's the barrier to desorption, if none lies in the way of adsorption", "eV": {"r²SCAN+rVV10": -1.52, "optB88-vdW": -1.19, "rev-vdW-DF2": -1.18, "RPBE": 0.9}, "agreement": "The slab's 3 methods with dispersion agree on the sign, and span 0.34 eV, or 22% of r²SCAN+rVV10's value. RPBE, without dispersion, has the opposite sign to r²SCAN+rVV10."}, "relaxed_poses_above_the_lowest_in_r²SCAN+rVV10_eV": "0.00, 0.08, 0.12, 0.38 (it reacted), 0.70, 0.94. These are the relaxations' own energies, before any search for a lower magnetic state.", "held_by": "2 bonds between its C and the face's C, 2 bonds between its O and the face's Ti, 3 bonds between its C and the face's Ti and 1 bond between its Mo and the face's C", "shortest_distances_Å": {"its C to the face's C": 1.39, "its O to the face's Ti": 2.04, "its C to the face's Ti": 2.31}, "its_most_stretched_bond": "C–O, by 14%", "states": {"the surface alone": {"bonded_neighbours_Å": {"C92": "Ti79 2.16, Ti84 2.16, Ti83 2.16, Ti80 2.16, Ti58 2.20", "C96": "Ti87 2.16, Ti83 2.16, Ti84 2.16, Ti88 2.16, Ti62 2.20"}, "bader_charges_e": {"C92": -1.74, "C96": -1.74}, "work_function_eV": 4.5, "dipole_e_Å": -0.26}, "the free molecule": {"bonded_neighbours_Å": {"Mo105": "C114 2.05, C106 2.05, C112 2.05, C110 2.05, C108 2.05, C116 2.05", "C106": "O107 1.14, Mo105 2.05", "C114": "O115 1.14, Mo105 2.05"}, "bader_charges_e": {"Mo105": 1.45, "C106": 0.93, "C114": 0.93}, "homo_lumo_gap_eV": {"r²SCAN+rVV10": 3.91}}, "the bound molecule": {"bonded_neighbours_Å": {"C92": "C114 1.43, Ti58 2.18, Ti80 2.20, Ti79 2.23, Ti84 2.24, Ti83 2.31", "C96": "C106 1.39, Ti83 2.28, Ti87 2.32, Ti84 2.36, Ti88 2.40, Mo105 2.43", "Mo105": "C116 2.04, C108 2.04, C112 2.06, C110 2.06, C106 2.17, C114 2.22, C96 2.43", "C106": "O107 1.24, C96 1.39, Mo105 2.17, Ti88 2.31", "C114": "O115 1.30, C92 1.43, Mo105 2.22, Ti79 2.36, Ti83 2.48"}, "bader_charges_e": {"C92": -1.28, "C96": -1.13, "Mo105": 1.39, "C106": 0.56, "C114": 0.34, "sum over the atoms from the gas": -1.08}, "work_function_eV": 4.96, "dipole_e_Å": -0.57}}, "vibrations": {"method": "r²SCAN+rVV10, harmonic, with imaginary wavenumbers written as negative", "moving_atoms": "C8MoO6", "zero_point_energy_less_the_reactants_eV": 0.05, "wavenumbers_per_cm": [2110, 2062, 2028, 1988, 1586, 1235, 1070, 1024, 713, 652, 594, 578, 561, 551, 533, 503, 491, 487, 470, 454, 435, 430, 408, 400, 397, 385, 372, 370, 359, 332, 279, 260, 160, 157, 135, 125, 114, 103, 88, 83, 74, 63, 60, 34, 29]}, "positions_Å": "Ti58 0.42 8.88 10.35; Ti79 -1.78 8.48 12.52; Ti80 -0.03 11.09 12.38; Ti83 0.79 6.66 12.45; Ti84 2.59 9.43 12.45; Ti87 3.41 4.99 12.41; Ti88 5.22 7.64 12.49; C92 0.40 8.94 12.53; C96 2.93 7.17 13.04; Mo105 1.77 7.70 15.11; C106 3.69 7.31 14.20; O107 4.87 7.41 14.56; C108 2.93 6.94 16.61; O109 3.56 6.49 17.45; C110 0.78 5.90 15.28; O111 0.20 4.97 15.61; C112 2.60 9.56 15.39; O113 3.00 10.56 15.79; C114 0.14 8.58 13.89; O115 -1.04 8.76 14.41; C116 0.59 8.36 16.63; O117 -0.04 8.77 17.49"}, "reactions": [{"sort": "scission of its Mo–CO bond", "equation": "Mo(CO)₆ → Mo(CO)₅* + CO*", "reacting_bonds": {"where_the_path's_search_began": "with the molecule's Mo brought to a Ti atom bonded to five C and eight Ti, and its C to a C atom bonded to five Ti", "bonds_to_break": ["Mo105–C110"], "pairs_that_the_search_drew_together": ["Mo105–Ti80", "C110–C102"]}, "outcome": "One saddle was found on the path. The product has a lower form, which a learned potential found and DFT relaxed, and the way to it wasn't calculated. The reaction energy is that form's.", "doubts": ["Some of these results are doubtful; see the notes after them."], "values": [{"quantity": "barrier, from the bound molecule to the highest saddle", "eV": {"r²SCAN+rVV10": 0.65, "optB88-vdW": 0.63, "rev-vdW-DF2": 0.69, "RPBE": 0.35}, "agreement": "The slab's 3 methods with dispersion span 0.06 eV, or 9% of r²SCAN+rVV10's value."}, {"quantity": "energy of the highest saddle, from the reactants apart", "eV": {"r²SCAN+rVV10": -0.87, "optB88-vdW": -0.56, "rev-vdW-DF2": -0.49, "RPBE": 1.25}, "agreement": "The slab's 3 methods with dispersion agree on the sign, and span 0.38 eV, or 44% of r²SCAN+rVV10's value. RPBE, without dispersion, has the opposite sign to r²SCAN+rVV10."}, {"quantity": "reaction energy with all the products on the surface, from the reactants apart", "eV": {"r²SCAN+rVV10": -1.77, "optB88-vdW": -1.31, "rev-vdW-DF2": -1.36, "RPBE": 0.9}, "agreement": "The slab's 3 methods with dispersion agree on the sign, and span 0.46 eV, or 26% of r²SCAN+rVV10's value. RPBE, without dispersion, has the opposite sign to r²SCAN+rVV10."}], "notes": ["In the potential, 1 of the 16 paths that were found reached the product with no saddle."], "states": [{"state": "the path's start", "is": "a minimum", "energy_eV": -1.39, "lengths_Å": {"Mo105–C110": 2.39, "Mo105–Ti80": 2.97, "C110–C102": 1.33}, "bonded_neighbours_Å": {"Ti80": "C92 2.05, C93 2.06, C67 2.09, C102 2.28, C94 2.29", "C102": "C110 1.33, Ti80 2.28, Ti79 2.32, Ti81 2.41, Ti89 2.47, Mo105 2.48", "Mo105": "8 C at 2.00 to 2.48", "C110": "O111 1.21, C102 1.33, Ti89 2.30, Mo105 2.39"}, "bader_charges_e": {"Ti80": 1.75, "C102": -0.85, "Mo105": 1.32, "C110": 0.49, "sum over the atoms from the gas": -1.1}, "work_function_eV": 4.85, "dipole_e_Å": -0.5, "other_bonds_since_the_reactants": "Ti82–C106, Ti82–O107, Ti89–C110, Ti89–O111, C94–Mo105, C94–C106 and C102–Mo105 formed, and Ti54–C102 and Ti60–C94 parted"}, {"state": "the saddle", "is": "a saddle", "energy_eV": -0.87, "lengths_Å": {"Mo105–C110": 2.87, "Mo105–Ti80": 3.04, "C110–C102": 1.31}, "imaginary_wavenumber_per_cm": 107, "bonded_neighbours_Å": {"Ti80": "C93 2.06, C92 2.06, C67 2.09, C94 2.27, C102 2.31", "C102": "C110 1.31, Ti79 2.29, Ti80 2.31, Ti81 2.32, Ti89 2.34, Ti54 2.54", "Mo105": "C112 1.93, C116 1.99, C108 2.04, C114 2.06, C106 2.33, C94 2.48", "C110": "O111 1.19, C102 1.31, Ti89 2.48"}, "bader_charges_e": {"Ti80": 1.75, "C102": -0.68, "Mo105": 1.3, "C110": 0.43, "sum over the atoms from the gas": -1.25}, "work_function_eV": 5.0, "dipole_e_Å": -0.6, "other_bonds_since_the_reactants": "Ti82–C106, Ti82–O107, Ti89–C110, C94–Mo105 and C94–C106 formed, and Ti60–C94 parted"}, {"state": "the path's end", "is": "a minimum", "energy_eV": -1.39, "lengths_Å": {"Mo105–C110": 2.92, "Mo105–Ti80": 3.14, "C110–C102": 1.29}, "bonded_neighbours_Å": {"Ti80": "C93 2.06, C92 2.06, C67 2.10, C94 2.25, C102 2.35", "C102": "C110 1.29, Ti79 2.27, Ti89 2.27, Ti81 2.32, Ti80 2.35, Ti54 2.40", "Mo105": "C112 1.94, C116 1.98, C108 2.03, C114 2.05, C106 2.45, C94 2.53, O111 2.35", "C110": "O111 1.20, C102 1.29, Ti81 2.63"}, "bader_charges_e": {"Ti80": 1.74, "C102": -0.62, "Mo105": 1.39, "C110": 0.4, "sum over the atoms from the gas": -1.45}, "work_function_eV": 4.98, "dipole_e_Å": -0.59, "other_bonds_since_the_reactants": "Ti81–C110, Ti82–C106, Ti82–O107, Ti84–O109, C94–Mo105, C94–C106 and Mo105–O111 formed, and Ti60–C94 and Ti82–C94 parted"}, {"state": "the settled product", "bonded_neighbours_Å": {"Ti80": "C67 2.05, C92 2.07, C93 2.15, C102 2.26, C108 2.32, C94 2.35, C110 2.52", "C102": "C110 1.30, Ti80 2.26, Ti89 2.27, Ti79 2.28, Ti81 2.33, Ti54 2.45", "Mo105": "C112 1.95, C114 2.05, C116 2.05, C106 2.14, C108 2.21, C94 2.38, O111 2.41", "C110": "O111 1.20, C102 1.30, Ti80 2.52, Ti81 2.65"}, "bader_charges_e": {"Ti80": 1.72, "C102": -0.66, "Mo105": 1.39, "C110": 0.42}, "work_function_eV": 4.99, "dipole_e_Å": -0.59}], "vibrations_at_its_top": {"method": "r²SCAN+rVV10, harmonic, with imaginary wavenumbers written as negative", "moving_atoms": "C8MoO6", "zero_point_energy_less_the_reactants_eV": 0.06, "wavenumbers_per_cm": [2102, 2044, 2005, 1987, 1927, 1759, 1190, 1120, 632, 587, 576, 575, 553, 548, 546, 520, 506, 492, 447, 438, 420, 409, 405, 387, 378, 369, 354, 328, 314, 249, 158, 155, 142, 113, 106, 97, 84, 77, 71, 67, 62, 48, 44, 18, -106]}, "positions_Å": {"the saddle": "Ti54 -2.11 -0.42 10.27; C67 -0.01 0.02 10.38; Ti79 -1.68 -2.64 12.39; Ti80 0.16 -0.09 12.46; Ti81 -2.69 1.79 12.43; Ti82 -0.86 4.39 12.48; Ti89 -4.35 -0.89 12.38; C92 0.44 -2.13 12.49; C93 2.15 0.42 12.47; C94 -0.39 2.01 13.13; C102 -2.10 -0.43 12.81; Mo105 -0.41 0.81 15.31; C106 -0.53 2.84 14.17; O107 -0.70 3.96 14.64; C108 1.13 -0.49 14.96; O109 2.02 -1.21 15.14; C110 -2.51 -0.67 14.03; O111 -2.93 -0.91 15.11; C112 0.97 1.80 16.23; O113 1.80 2.40 16.75; C114 -1.88 1.88 16.28; O115 -2.65 2.42 16.92; C116 -0.59 -0.37 16.90; O117 -0.68 -1.03 17.83", "the settled product": "Ti54 -2.12 -0.42 10.27; C67 -0.01 0.01 10.37; Ti79 -1.68 -2.65 12.39; Ti80 0.07 -0.10 12.41; Ti81 -2.68 1.80 12.41; Ti82 -0.87 4.37 12.49; Ti84 2.61 -1.79 12.52; Ti89 -4.33 -0.89 12.39; C92 0.41 -2.14 12.48; C93 2.15 0.42 12.54; C94 -0.42 2.09 13.07; C102 -2.14 -0.44 12.72; Mo105 0.44 1.19 15.09; C106 -0.57 2.86 14.23; O107 -0.94 4.00 14.56; C108 1.85 -0.01 13.90; O109 2.53 -1.00 14.41; C110 -1.91 -0.19 13.97; O111 -1.71 0.10 15.12; C112 2.09 2.17 15.41; O113 3.05 2.74 15.72; C114 -0.26 2.26 16.69; O115 -0.58 2.91 17.56; C116 1.02 -0.11 16.57; O117 1.35 -0.81 17.40"}, "notes_on_the_results": {"doubts": ["At the saddle none of the step's own bonds is clearly forming or breaking: each is either well beyond a bond's length or little changed by the unstable mode, in which O111 moves most. So it's either a very loose saddle or that of another motion on the way, such as a group's turning. Values that rest on it are this path's, and a better path may lie lower."]}}], "rates": {"about": "Rates are by transition-state theory, from each named method's energies on r²SCAN+rVV10's structures, with a value for each temperature. The spread is the range of the methods' logarithms. rev-vdW-DF2 and optB88-vdW are close kin, so their agreement shows little. Gases are ideal, with their translation, rigid rotation, symmetry number and spin. Calculated vibrations are r²SCAN+rVV10's harmonic ones, of the whole molecule and of the surface's light atoms that it engages. A small imaginary one counts as real, and any under 50 cm⁻¹ is raised to that. Every site is taken to cover 0.2 nm², to match the calculated one, to ignore its neighbours and to trap each molecule that strikes it while it's empty. Desorption follows from that by detailed balance. “At once” marks a constant over kT/h, about 10¹³ s⁻¹, where this theory fails and no spread is given. A reaction's rate is how fast an unreacted site is converted for good, if that were its only reaction. A product can fall back until its by-product leaves, or until a further step uses it up, which is assumed to take a second. Only the time that a site spends unreacted is counted, so a rate can exceed that step's. The rate includes the wait for a molecule, so it can't exceed the collisions, and methods that all reach that limit may still differ on the barrier. Tunnelling, other conformers and a weakly bound molecule's free gliding are left out, so the spread isn't the whole error. These are single steps on an ideal face, and not rates of growth.", "celsius": [150, 250, 350, 450], "gas_pressure_Pa": 10, "log10_collisions_with_a_site_per_second": [4.2, 4.2, 4.1, 4.1], "the_whole_molecule": {"vibrations": "calculated", "entropy_of_adsorption_J_per_mol_K_at_250_C_and_1_bar": -232, "desorption": {"log10_prefactor_per_second_at_250_C": 20.1, "arrhenius_activation_energy_eV_at_250_C": {"r²SCAN+rVV10": 1.44, "rev-vdW-DF2": 1.1, "optB88-vdW": 1.11}, "log10_rate_constant_per_second": {"r²SCAN+rVV10": [2.9, 6.2, 8.4, 10.0], "rev-vdW-DF2": [6.9, 9.5, 11.1, 12.3], "optB88-vdW": [6.8, 9.4, 11.1, 12.3], "spread": [4.0, 3.3, 2.7, 2.3]}}, "log10_share_of_sites_taken_if_it_did_not_react": {"r²SCAN+rVV10": [0.0, -2.0, -4.3, -5.9], "rev-vdW-DF2": [-2.7, -5.3, -7.0, -8.3], "optB88-vdW": [-2.6, -5.2, -6.9, -8.2], "spread": [2.7, 3.3, 2.7, 2.4]}}, "reactions": [{"equation": "Mo(CO)₆ → Mo(CO)₅* + CO*", "note": "By r²SCAN+rVV10 at 150 °C its product mostly falls back, so its rate rests on the assumed further step, and would be higher if that is quicker.", "vibrations": "calculated", "over_its_transition_state_from_the_bound_molecule": {"log10_prefactor_per_second_at_250_C": 14.1, "arrhenius_activation_energy_eV_at_250_C": {"r²SCAN+rVV10": 0.69, "rev-vdW-DF2": 0.73, "optB88-vdW": 0.67}, "log10_rate_constant_per_second": {"r²SCAN+rVV10": [5.8, 7.4, 8.4, 9.2], "rev-vdW-DF2": [5.3, 7.0, 8.1, 9.0], "optB88-vdW": [6.1, 7.6, 8.6, 9.4], "spread": [0.8, 0.6, 0.5, 0.4]}}, "log10_reverse_rate_constant_per_second": {"r²SCAN+rVV10": [3.8, 5.9, 7.3, 8.3], "rev-vdW-DF2": [4.2, 6.3, 7.6, 8.6], "optB88-vdW": [5.7, 7.4, 8.6, 9.5], "spread": [1.9, 1.5, 1.3, 1.2]}, "log10_rate_of_first_reaching_its_product_per_site_per_second": {"r²SCAN+rVV10": [4.2, 4.1, 3.8, 3.2], "rev-vdW-DF2": [2.6, 1.7, 1.1, 0.7], "optB88-vdW": [3.4, 2.4, 1.7, 1.2], "spread": [1.6, 2.4, 2.7, 2.5]}, "log10_rate_per_site_per_second": {"r²SCAN+rVV10": [2.0, -0.5, -3.2, -5.0], "rev-vdW-DF2": [-1.6, -4.5, -6.5, -7.9], "optB88-vdW": [-2.2, -5.0, -6.9, -8.3], "spread": [4.2, 4.5, 3.7, 3.3]}}]}, "run_times": ["placing of the adsorbate's starts, by geometry alone: 3 s on 4 vCPUs (AMD EPYC).", "relaxations with a learned potential, and not DFT, 2 runs (117 atoms): 4 to 44 s each on one shared H100.", "anneals by molecular dynamics, and relaxations with a learned potential, and not DFT, 3 runs (117 atoms): 42 to 76 s each on one shared H100.", "search for poses with the learned potential PET-MAD-S 1.6.0 and D3 (117 atoms): 1,766 s on 16 vCPUs (AMD EPYC).", "r²SCAN+rVV10 relaxation, with the learned potential PET-MAD choosing the steps, 8 runs (104 to 117 atoms): 179 to 791 s each on 16 vCPUs (AMD EPYC, Intel Xeon).", "r²SCAN+rVV10 single point, with a search for lower electronic states, 9 runs (104 to 117 atoms): 792 to 2,391 s each on 16 vCPUs (AMD EPYC, Intel Xeon).", "r²SCAN+rVV10 relaxation of a molecule in the DFT code, with the learned potential PET-MAD choosing the steps (13 atoms): 85 s on 8 vCPUs (AMD EPYC).", "r²SCAN+rVV10 single point of a molecule in the DFT code, with a search for lower electronic states (13 atoms): 46 s on 8 vCPUs (AMD EPYC).", "search for the step's paths with the learned potential PET-MAD and D3(BJ) (117 atoms): 5,116 s on 16 vCPUs (AMD EPYC).", "r²SCAN+rVV10 search for saddles and their ends in the DFT code, with the learned potential PET-MAD choosing the steps, 2 runs (117 atoms): 2,202 to 18,560 s each on 32 vCPUs (Intel Xeon).", "rev-vdW-DF2 single point, with a search for lower electronic states, 3 runs (104 to 117 atoms): 360 to 1,346 s each on 16 vCPUs (AMD EPYC, Intel Xeon).", "optB88-vdW single point, with a search for lower electronic states, 3 runs (104 to 117 atoms): 416 to 1,365 s each on 16 vCPUs (AMD EPYC, Intel Xeon).", "RPBE single point, with a search for lower electronic states, 3 runs (104 to 117 atoms): 343 to 858 s each on 16 vCPUs (AMD EPYC, Intel Xeon).", "rev-vdW-DF2 single point of a molecule in the DFT code, with a search for lower electronic states (13 atoms): 25 s on 8 vCPUs (AMD EPYC).", "optB88-vdW single point of a molecule in the DFT code, with a search for lower electronic states (13 atoms): 25 s on 8 vCPUs (AMD EPYC).", "RPBE single point of a molecule in the DFT code, with a search for lower electronic states (13 atoms): 19 s on 8 vCPUs (AMD EPYC).", "rev-vdW-DF2 single points on 3 structures in the DFT code, with a search for lower electronic states, 2 runs (117 atoms): 1,743 to 2,017 s each on 16 vCPUs (AMD EPYC, Intel Xeon).", "optB88-vdW single points on 3 structures in the DFT code, with a search for lower electronic states, 2 runs (117 atoms): 1,904 to 3,592 s each on 16 vCPUs (Intel Xeon).", "RPBE single points on 3 structures in the DFT code, with a search for lower electronic states, 2 runs (117 atoms): 2,316 to 3,176 s each on 16 vCPUs (Intel Xeon).", "r²SCAN+rVV10 force constants by finite differences in the DFT code, 9 runs (104 to 117 atoms): 690 to 8,671 s each on 16 vCPUs (Intel Xeon).", "r²SCAN+rVV10 force constants by finite differences in the DFT code (13 atoms): 432 s on 8 vCPUs (AMD EPYC)."]}